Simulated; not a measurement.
{"formula": "Mn3RhN", "space_group": "Pm-3m", "property": "surface energy and work function", "of": {"face": "(1 0 0)", "terminations": ["Mn2N, with MnRh at 1.94 Å beneath it as cut", "MnRh, with Mn2N at 1.94 Å beneath it as cut"]}, "method": {"name": "r²SCAN on a slab", "program": "dft", "known_error": "In our r²SCAN tests on four faces of Fe and Ni, work functions were 0.25 to 1.0 eV too low, and Fe's mean surface energy matched measurement; other magnets' are untested."}, "notes": ["The slab was started in the crystal's magnetic order, and no other was tried at the face.", "The surface stress is rough: in our test on one face of a metal, it went from 0.8 to 1.9 N/m with the mesh and the thickness.", "The moments are sizes, for each element's outermost atoms, however deep those lie. Each is within a sphere whose radius is about 0.4 of its atom's shortest bond, so a change in that bond at the face changes the value by that alone.", "The cut breaks 25.6 Mn–Mn (2.73 to 2.81 Å), 25.6 Mn–Rh (2.73 to 2.81 Å) and 6.4 Mn–N (1.94 Å) bonds per nm², for the two new faces together.", "The slab's two sides differ, so its energy and stress are their means, and any pair of numbers is in the order of the terminations.", "The slab is bare and stoichiometric. A learned potential (PET-OMat) chose its cut and starting positions, from which r²SCAN relaxed it, with its middle held. A reconstruction may have been missed, and no other thickness was tried.", "The remaining notes are on the crystal's structure and ground state.", "r²SCAN can give a metal moments that are too large, or that the real one lacks, and can choose the wrong order.", "r²SCAN's large moments on Mn made several metals' volumes over 5% too large in our tests."], "caution": "The crystal's structure or ground state is in some doubt; see the notes after the results.", "structure": {"cell": {"a": 3.927}, "sites": [["Mn", "3c", 0, 0.5, 0.5], ["Rh", "1a", 0, 0, 0], ["N", "1b", 0.5, 0.5, 0.5]], "relaxed_in": "r²SCAN", "starting_structure": "a measured one from the Crystallography Open Database", "slab": {"atoms": 20, "thickness_A": 15.5, "surface_cell": {"a": 3.95, "b": 3.95, "gamma": 90.0}}}, "values": {"mean_surface_energy_J_per_m2": 1.59, "work_function_eV": [3.61, 4.45], "mean_tensile_surface_stress_averaged_over_directions_N_per_m": 2.5, "outer_atoms_move_out_from_slab_middle_A": [{"Mn": -0.04, "N": 0.05}, {"Mn": 0.21, "Rh": -0.07}], "moment_within_spheres_of_topmost_atoms_μB": [{"Mn": 3.36}, {"Mn": 4.0}], "their_moment_within_spheres_in_the_crystal_μB": [{"Mn": 3.17}, {"Mn": 2.92}]}, "ground_state": {"method": "r²SCAN", "program": "dft", "energy_above_hull_meV_per_atom": 0, "magnetic_order": "antiferromagnetic"}, "notes_on_the_results": {"notes": ["The remaining notes are on the crystal's structure and ground state.", "Learned potentials relaxed some other structures of this formula and put them higher, and DFT didn't calculate them, so one may still be lower.", "In its magnetic order, a distortion strains the crystal by up to 1.2% and shifts atoms by up to 0.06 Å, which is averaged out in the structure that is given."]}, "run_times": {"this_property": ["The learned potential PET-OMat, first guess at the structure, which DFT may not use (10 atoms): 17 s on 4 vCPUs (AMD EPYC).", "The learned potential PET-OMat, screening and relaxations of candidate slabs, 3 runs (at most 96 atoms): from 44 s (1 face) to 2.2 min (7 faces) on 16 vCPUs, summing to 4.1 min.", "r²SCAN relaxation in a fixed cell, 5 runs (spin-polarised, cell with vacuum): from 60 s (20 atoms, 100 k-points, 5 steps) to 6.0 min (50 atoms, 28 k-points, 6 steps) on 16 vCPUs (AMD EPYC), summing to 16 min.", "r²SCAN single point, 8 runs (spin-polarised): from 23 s (10 atoms, 1,764 k-points) to 6.2 min (50 atoms, 60 k-points, cell with vacuum) on 16 vCPUs (AMD EPYC), summing to 17 min.", "Together these used 10 vCPU-hours.", "These runs were for 5 cuts of its faces together."]}}